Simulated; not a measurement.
{"formula": "Mg3CdPo4", "space_group": "P-43m", "property": "refractive index and optical absorption", "method": {"name": "r²SCAN+rVV10 by independent particles, moved to HSE06's gap, without excitons, local fields, phonons or spin–orbit coupling", "program": "dft", "known_error": "In our test on PbTe, whose gap spin–orbit coupling nearly closes, this method falsely made it a solar cell of 28% efficiency."}, "notes": ["The onsets share the error of HSE06's gap. We have no test against measurement on compounds of Po or At, and in our tests on 56 of Tl, Pb or Bi, HSE06 without spin–orbit coupling missed the measured gap by 0.5 eV on average, and was usually too wide.", "The remaining notes are on the crystal's structure and ground state.", "Nearly all the compounds of Po from which the hull is built are copies of like elements' compounds, so a missing competing phase is likelier than usual.", "The ground state's two gaps alone don't show whether spin–orbit coupling has inverted the bands.", "Without spin–orbit coupling, the gap in r²SCAN+rVV10 of a compound of Pb, Bi or Po can be far wider than the real one, as it is in PbTe and Bi₂Te₃.", "With spin–orbit coupling a gap in r²SCAN+rVV10 is usually too narrow, unless the bands are inverted, so it needn't be nearer the real one than the gap without."], "caution": "Some of these results are doubtful; see the notes after them.", "structure": {"cell": {"a": 6.646}, "sites": [["Mg", "3c", 0, 0.5, 0.5], ["Cd", "1a", 0, 0, 0], ["Po", "4e", 0.2528, 0.2528, 0.2528]], "relaxed_in": "r²SCAN+rVV10", "starting_structure": "a guess, made by putting other elements into another crystal's structure, with its cell estimated from like compounds, by learned potentials and a fit to DFT's volumes"}, "values": {"refractive_index_at_long_wavelengths": 2.65, "electronic_permittivity": 7.01, "refractive_index_at_589_nm": 2.96, "abbe_number": null, "onset_of_direct_absorption_at_1_per_μm_eV": 1.46, "onset_above_band_gap_eV": 0.03, "onset_of_direct_absorption_at_10_per_μm_eV": 2.59, "direct_absorption_at_589_nm_per_μm": 5.2, "efficiency_of_an_ideal_solar_cell_0.5_μm_thick_by_direct_absorption_percent": 30.9}, "ground_state": {"method": "r²SCAN+rVV10", "program": "dft", "energy_above_hull_meV_per_atom": 3, "magnetic_order": "none"}, "notes_on_the_results": {"notes": ["Spin–orbit coupling takes much of HSE06's gap, so this spectrum, which lacks it, may be far from the real one.", "Every transition is moved up by 0.20 eV, which makes the least direct gap 1.42 eV, as in HSE06. That is also its band gap.", "The transition across r²SCAN+rVV10's least direct gap, at Γ, is allowed: its Kane energy 2|p|²/m is 12.90 eV, as a mean over polarisations. That is summed over the 3 transitions within about 0.03 eV of the lowest.", "Up to 8 eV, the mean ε₂, smoothed by 0.1 eV, has peaks of 16 at 4.8 eV and 8.6 at 6.4 eV.", "Light of 589 nm lies above the direct gap, so the index there is the real part of a complex one, which we haven't tested and which can change fast with the wavelength. The index rises by 0.2257 from 656 to 486 nm, for an Abbe number of 8.7, which doesn't count, since the crystal absorbs at or near those wavelengths.", "Sunlight (AM1.5G) offers 32.0 mA/cm² above the band gap of 1.42 eV, of which a film 500 nm thick on a mirror, with no reflection at its front, absorbs 29.9. With only the radiative loss of a perfect absorber with that gap, a film's efficiency would be 30.9%.", "Spin–orbit coupling, which is left out, narrows the least direct gap by 0.81 eV, and may move the onsets by as much. The absorption at 589 nm could then be much stronger. A solar cell's efficiency could be far from this one."]}, "run_times": {"this_property": ["HSE06 single point with band energies (8 atoms, 54 k-points, bands at 1 k-point): 34 s on 16 vCPUs (Intel Xeon).", "r²SCAN+rVV10 single point with independent-particle optics, 2 runs (8 atoms, 54 k-points): 14 s (1 k-point for the optics, 15 empty bands) and 77 s (50 empty bands, k·p interpolation between the k-points) on 4 vCPUs (AMD EPYC).", "Together these used 15 vCPU-minutes."]}}